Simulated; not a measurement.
{"formula": "ScSe2", "space_group": "C2/m", "property": "surface energy and band edges", "of": {"face": "(0 0 1)", "termination": "Se, with ScSe at 0.33 Å beneath it as cut"}, "method": {"name": "r²SCAN on a slab, with HSE06 for the band edges that are marked so", "program": "dft", "known_error": "In our tests on ten faces, ionisation energies were on average 0.4 eV off in HSE06 and 0.8 in r²SCAN, and up to 1.1 and 1.7 too low (MgO), and seven faces' affinities 0.3 and 0.4 eV off on average, and up to 0.9 and 1.2; the surface energy is untested."}, "notes": ["The cut breaks 7.2 Sc–Se (2.69 Å) bonds per nm², for the two new faces together.", "The slab is bare and stoichiometric. A learned potential (PET-OMat) chose its cut and starting positions, from which r²SCAN relaxed it, with its middle held. A reconstruction may have been missed."], "caution": "The crystal's structure or ground state is in some doubt; see the notes after the results.", "values": {"surface_energy_J_per_m2": 0.39, "ionisation_energy_eV": 5.13, "electron_affinity_eV": 4.72, "ionisation_energy_hse06_eV": 5.37, "electron_affinity_hse06_eV": 4.47, "gap_at_face_eV": 0.41, "tensile_surface_stress_averaged_over_directions_N_per_m": 0.3, "outer_atoms_move_out_from_slab_middle_A": {"Se": 0.0}}, "structure": {"cell": {"a": 14.258, "b": 3.891, "c": 5.368, "beta": 99.61}, "sites": [["Sc", "4i", 0.1761, 0, 0.2168], ["Se", "4i", 0.1872, 0, 0.7228], ["Se", "4i", 0.459, 0, 0.7884]], "relaxed_in": "r²SCAN", "starting_structure": "a calculated one from the Alexandria database", "slab": {"atoms": 24, "thickness_A": 21.2, "surface_cell": {"a": 3.89, "b": 7.39, "gamma": 74.7}}}, "ground_state": {"method": "r²SCAN", "program": "dft", "energy_above_hull_meV_per_atom": 58, "magnetic_order": "none"}, "notes_on_the_results": {"notes": ["The remaining notes are on the crystal's structure and ground state.", "In r²SCAN, a gap as narrow as this crystal's is often half the real one, or less."]}, "run_times": {"this_property": ["The learned potential PET-OMat, first guess at the structure, which DFT may not use (6 atoms): 7 s on 4 vCPUs (AMD EPYC).", "The learned potential PET-OMat, screening and relaxations of candidate slabs, 3 runs (at most 128 atoms): from 39 s (1 face) to 2.7 min (14 faces) on 16 vCPUs, summing to 4.4 min.", "r²SCAN relaxation in a fixed cell, 6 runs (cell with vacuum): from 14 s (18 atoms, 18 k-points, 4 steps) to 2.0 min (72 atoms, 12 k-points, 8 steps) on 16 vCPUs (AMD EPYC), summing to 4.7 min.", "r²SCAN single point, 7 runs: from 13 s (6 atoms, 224 k-points) to 50 s (18 atoms, 32 k-points, cell with vacuum) on 4 vCPUs (AMD EPYC), summing to 2.7 min.", "r²SCAN single point, 5 runs (cell with vacuum): from 16 s (48 atoms, 5 k-points) to 70 s (72 atoms, 16 k-points) on 16 vCPUs (AMD EPYC), summing to 2.9 min.", "r²SCAN single point with band energies, 3 runs (cell with vacuum): from 37 s (24 atoms, 32 k-points, bands at 32 k-points) to 2.2 min (72 atoms, 16 k-points, bands at 15 k-points) on 16 vCPUs (AMD EPYC), summing to 3.7 min.", "r²SCAN single point with band energies, 2 runs (6 atoms, bands at 1 k-point): 7 s (135 k-points) and 10 s (144 k-points) on 4 vCPUs (AMD EPYC).", "HSE06 single point with band energies (6 atoms, 135 k-points, bands at 6 k-points): 18 s on 16 vCPUs (AMD EPYC).", "HSE06 single point, 3 runs (cell with vacuum): from 35 s (18 atoms, 10 k-points) to 2.5 min (48 atoms, 5 k-points) on 16 vCPUs (AMD EPYC), summing to 4.3 min.", "Together these used 5.6 vCPU-hours.", "These runs were for 3 cuts of its faces together."]}}